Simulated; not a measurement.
{"formula": "Mg2Pd5Au", "space_group": "I4/mmm", "property": "Mössbauer parameters", "of": {"nucleus": "197Au"}, "method": {"name": "r²SCAN", "program": "dft", "known_error": "Those of linear gold(I) were 11 to 38% too small, and those of square-planar gold(III) up to 1.9 mm/s off, most of all where the measured one is near zero."}, "notes": ["Spin–orbit coupling is left out, which can move the gradients at and beside Au. In our tests it moved some heavy elements' by next to nothing, and Bi's in Bi₂Se₃ by over half.", "The line was fitted to shifts from −1.47 to +2.45 mm/s, so one outside that range may be further off."], "values": {"sites": {"Au": {"isomer_shift_mm_per_s": null, "quadrupole_splitting_mm_per_s": -1.48, "Vzz_1e21_V_per_m2": -13.9, "asymmetry": 0, "Vzz_axis": "along c"}}}, "structure": {"cell": {"a": 5.638, "c": 7.807}, "sites": [["Mg", "4c", 0, 0.5, 0], ["Pd", "2a", 0, 0, 0], ["Pd", "8f", 0.25, 0.25, 0.25], ["Au", "2b", 0, 0, 0.5]], "relaxed_in": "r²SCAN", "starting_structure": "a calculated one from the Alexandria database"}, "ground_state": {"method": "r²SCAN", "program": "dft", "energy_above_hull_meV_per_atom": 13, "magnetic_order": "none"}, "notes_on_the_results": {"notes": ["The parameters are for atoms at rest. Velocities are for the γ ray of 77.3 keV. The splitting has the sign of eQVzz, for the ground level's tabulated quadrupole moment Q of +547 mb (Stone, IAEA, INDC(NDS)-0833, 2021).", "At Au the isomer shift comes out as +2.51 mm/s.", "By Löwdin's projections in the DFT code, Au's d orbitals hold 9.76 electrons, and dxy + dx²−y² − (dxz + dyz)/2 − dz² is +0.02, with z along the axis of Vzz. These counts move charge from anions to cations, so they compare only between sites with like neighbours, and to about 0.03 electron. A positive imbalance makes Vzz more positive, but uneven p orbitals, which aren't counted, often outweigh it.", "The isomer shift is against a source in Pt, from the density at the nucleus by a straight line that is fitted to the measured shifts of 12 sites. It misses those by nearly a fifth of their range, so the shift isn't given as a value."]}, "run_times": {"this_property": ["r²SCAN single point with electric field gradients (8 atoms, 15×15×15 k-mesh): 77 s on 4 vCPUs (Intel Xeon).", "r²SCAN single point with electric field gradients on a coarser k-mesh as a check (8 atoms, 1,536 k-points): 54 s on 4 vCPUs (Intel Xeon).", "r²SCAN single point (8 atoms, 9×9×9 k-mesh): 21 s on 4 vCPUs (AMD EPYC).", "Together these used 10 vCPU-minutes."]}}